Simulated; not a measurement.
{"step": "Rh(acac)(cod)* → Rh(CH3C(O)CHC(CH2)O)(cod)* + H*", "covered_by": "acac*, 2 in the cell, or 1.1 a nm²", "abbreviations": {"acac": "acetylacetonate, C5H7O2", "cod": "1,5-cyclooctadiene, C8H12"}, "face": "Rh(211)", "about": "Part of a network of reactions for the thermal atomic layer deposition of Rh on itself. The slab was cut from the crystal at rev-vdW-DF2's lattice (a = 3.811 Å), and is 8.4 Å thick, with its lowest 50% of atoms held. It has (111) terraces three atoms wide, between (100) steps. In rev-vdW-DF2's tests of this slab with Cl, CO and an adatom, a finer k-mesh than the energies' moved an energy of adsorption by up to 0.02 eV (1.3%), a wider cell (where the site was the same) by 0.006 eV (0.4%), and more held layers by 0.03 eV (1.7%), where the percentages are of those energies' mean size. The clean slab has no moment in rev-vdW-DF2, but r²SCAN+rVV10 has a magnetic state that is 2 meV an atom lower, which isn't used.", "method": "Plane-wave PAW DFT in our DFT code. rev-vdW-DF2 made the structures and vibrations, from starts that learned potentials proposed, and r²SCAN+rVV10, optB88-vdW and RPBE are single points on those structures. optB88-vdW is close kin to rev-vdW-DF2, so their agreement shows little. RPBE has no dispersion, so it binds large fragments too weakly, to the slab and to each other. A star marks what is adsorbed. Energies are electronic, with no zero-point energy unless they say so. PET-MAD ran with D3 dispersion. The slab is Rh120, with its lowest 60 atoms held, in a cell of 1.78 nm² by 27.5 Å, with a dipole correction. Its k-mesh is 2×2 shifted for structures and 2×2 shifted for energies, which are extrapolated from a Gaussian smearing of 0.2 eV. Each energy had a search for lower electronic states. rev-vdW-DF2's also tested for a magnet, and the other methods have spin only where it found one. In a bond or a structure the slab's atoms are marked (s) and the layer's (l), and z is from the slab's highest atom under the layer alone. Atoms count as bonded within 1.22 times the sum of their covalent radii plus 0.1 Å, and hollows of different stacking aren't told apart. Wavenumbers are with the slab held still, so by the reduced mass the stretch of a bond to one of its atoms is too low, by up to about half where that atom is much the lighter. The layer is held still too, so the stretch of a heavy atom's bond to one of its light atoms can be several times too low. The layer's copies are spectators, and whatever the equation names is added to them. Every structure has that same count, which stay whole on the slab but are arranged anew, and its energy is taken against the layer alone, as its own search arranged it, which needn't be the lowest way. What is added can squeeze the spectators into the rest of a small cell, which can cost more than on a wide face at this coverage. Only a metal atom that is added, bare or in a complex, may bond to spectators, and not if one of its ligands is their like. Any other bond to one counts as another species, and so as another step. Whether such a layer would form, or last at a process's temperature, isn't tested here. Each reactant and product is at its lowest found, in a cell of its own with the whole layer. But Rh(acac)(cod)* was sought by landing the free molecule, so a lower form may lie behind a barrier. A path may pass through such a form, and the values still count from the given one.", "the_layer_alone_in_rev-vdW-DF2": {"copies_by_their_bonds": {"C to 1 Rh (×2); O to 1 Rh (×2)": 2}}, "search": "The learned potential PET-MAD began 18 scans and 40 guesses with the bonds half made, tried tops in 64 further arrangements of the spectators, and refined the lowest. A further search put DFT's top on the clean face among the spectators. Another search began from a low pose of Rh(acac)(cod)* that DFT had relaxed. DFT tried only the lowest few paths, and a lower one may exist. Moves between sites, of the spectators too, are taken to be faster than the step.", "known_errors": ["Against 15 barriers of small molecules on Ru, Rh, Ir and NiAl, derived from measurements (three are those of functionals that match molecular beams, one of them RPBE), the mean absolute error was 0.41 eV (46% of the mean size) in rev-vdW-DF2, 0.50 (55%) in r²SCAN+rVV10, 0.35 (39%) in optB88-vdW and 0.16 (18%) in RPBE. On average rev-vdW-DF2 put the 7 from the gas 0.56 eV (77%) too low, the 5 splittings on the surface 0.29 eV (31%) too low and the 3 recombinations 0.28 eV (22%) too high. In rev-vdW-DF2, 29 differences between them of over 0.2 eV (0.87 on average) were 58% off, and 86% had the right sign. So rev-vdW-DF2 missed our pass mark (0.2 eV and 25%, with differences under 50% off and 85% right in sign). RPBE met it. Trends between faces are barely tested. No measured case had a halogen, a precursor or a large ligand, or was on Mo or a silicide.", "In all 26 whole reactions that were checked against tabulated enthalpies (of metal halides, carbonyls and RuO₄), all four methods put the way from the gaseous precursor to the film too far uphill, by a mean 1.6 to 1.9 eV a molecule (47% to 57% of the mean size). Their spread doesn't show this error, and how it's shared among the steps is unknown.", "That check is of clean faces. Among spectators only two values were checked, water's binding among O on Ru and CO's barrier to burning among O on Rh (with 0.44 of a layer, against the measured 0.5), and the mean absolute error was 0.18 eV (20% of the mean size) in rev-vdW-DF2, 0.33 (37%) in r²SCAN+rVV10, 0.18 (21%) in optB88-vdW and 0.27 (30%) in RPBE. These are too few for a pass.", "A lower arrangement may exist. A fragment that is no step's reactant has seldom had such a start.", "Of 161 random states and tops on covered faces, a search twice as long from another seed found one lower by over 0.1 eV for 29 (18%), by 1.12 eV at most, and only a higher one for 25. It found one for 1 of the 2 that had none.", "In 14 random cases with no spin in the narrower cells, VASP's r²SCAN+rVV10 gave the saddles' heights over their two ends within 0.008 eV of this program's on average (1.0% of their mean size), and 0.04 eV at worst."], "outcome": "The top is a saddle that was converged on DFT's forces, with a negative curvature along its mode. DFT relaxations from its two sides gave the structures before and after it. Those could stop at 0.05 eV/Å, so either may be a shelf and no true minimum.", "top_above_the_reactants_eV": {"covered": {"rev-vdW-DF2": 0.36, "r²SCAN+rVV10": 0.37, "optB88-vdW": 0.49, "RPBE": 0.52, "range": "0.16 eV, 37% of their mean size (0.13 eV without RPBE)"}, "clean": {"rev-vdW-DF2": 0.39, "r²SCAN+rVV10": 0.38, "optB88-vdW": 0.5, "RPBE": 0.58}}, "top_above_the_free_molecule_eV": {"covered": {"rev-vdW-DF2": -3.12, "r²SCAN+rVV10": -3.83, "optB88-vdW": -3.07, "RPBE": 0.86, "range": "4.69 eV, 172% of their mean size (0.76 eV without RPBE)", "signs": "differ, but only by RPBE's"}, "clean": {"rev-vdW-DF2": -3.12, "r²SCAN+rVV10": -3.87, "optB88-vdW": -2.96, "RPBE": 0.42}}, "rise_of_the_top_from_the_clean_face_eV": {"rev-vdW-DF2": 0.0, "r²SCAN+rVV10": 0.04, "optB88-vdW": -0.11, "RPBE": 0.43, "range": "0.54 eV, 372% of their mean size (0.15 eV without RPBE)", "signs": "differ"}, "entrance": "PET-MAD pressed the molecule through the layer onto the slab and lifted it off in several ways, and DFT relaxed only the highest point of the lowest one or two, with the height of its centre held and springs that keep its bonds from stretching far, which can raise it. A point whose layer then moved by over 0.8 Å is passed over, so the easiest way in may be lower. It lay 4.2 Å from the slab, and at -0.28 eV against the free molecule in rev-vdW-DF2. So no clear barrier over the gas was seen, but the potential may hide one further in. The layer moved by up to 0.3 Å in that relaxation, so a point further in may lie higher.", "rates": {"about": "By transition-state theory, at kT/h over the highest in free energy of the top and the two sides, with no tunnelling, diffusion or count of equivalent paths. Where two fragments meet, a constant is per site, and is to be multiplied by both coverages. The adsorbate's atoms vibrate harmonically on a rigid slab, with imaginary modes and those under 50 cm⁻¹ raised to that, which understates the entropy of what is loosely bound. They leave out the layer's own vibrations and the entropy of its arrangements. The products apart have no energy here, so no rise to them is counted.", "°C": [200, 300, 400], "forward": {"rev-vdW-DF2_zero_point_change_to_the_top_eV": -0.14, "rev-vdW-DF2_prefactor_over_the_top_at_300_°C_per_s": "2.5e+12", "log10_rate_constant_per_s": {"rev-vdW-DF2": [10.0, 10.4, 10.8], "r²SCAN+rVV10": [10.0, 10.4, 10.8], "optB88-vdW": [8.6, 9.3, 9.8], "RPBE": [8.3, 9.1, 9.6], "range": [1.7, 1.3, 1.2], "range_without_RPBE": [1.4, 1.1, 1.0]}}, "from_the_gas": {"about": "Of an ideal gas that is trapped at every collision, and then either leaves or takes this step, on 15 sites a nm². It assumes a free way to where the path begins, which may be a ready hole in the layer, so the real chance may be orders of magnitude lower.", "collisions_per_site_and_s_at_10_Pa": [4600.0, 4200.0, 3800.0], "log10_chance_per_collision_if_the_way_in_is_free": {"rev-vdW-DF2": [0.0, 0.0, 0.0], "r²SCAN+rVV10": [0.0, 0.0, 0.0], "optB88-vdW": [0.0, 0.0, 0.0], "RPBE": [-14.0, -12.7, -11.8], "range": [14.0, 12.7, 11.8], "range_without_RPBE": [0.0, 0.0, 0.0]}}}, "in_rev-vdW-DF2": {"apart": {"Rh(acac)(cod)*": "Rh to 5 Rh; O to 1 Rh (×2); C to 1 Rh (×2); C to 2 Rh; H to 1 Rh"}, "along_the_path": {"before": {"eV_against_the_top_on_the_structures_mesh": -0.36, "parting_C2–H5_Å": 1.09, "bonded": "Rh to 5 Rh; O to 1 Rh (×2); C to 1 Rh (×2); C to 2 Rh; H to 1 Rh"}, "top": {"eV_against_the_top_on_the_structures_mesh": 0.0, "parting_C2–H5_Å": 1.42, "bonded": "Rh to 5 Rh; C to 1 Rh (×3); H to 1 Rh (×2); O to 1 Rh (×2); C to 2 Rh"}, "after": {"eV_against_the_top_on_the_structures_mesh": -0.65, "parting_C2–H5_Å": 2.39, "bonded": "Rh to 5 Rh; C to 1 Rh (×3); H to 3 Rh; O to 1 Rh (×2); C to 2 Rh; H to 1 Rh"}}, "at_the_top": {"bonds_to_the_slab_Å": {"Rh1–Rh(s)": [2.61, 2.63, 2.82, 2.84, 3.04], "C2–Rh(s)": [2.28], "H5–Rh(s)": [1.66], "O7–Rh(s)": [2.17], "C8–Rh(s)": [2.15], "C10–Rh(s)": [2.42], "O15–Rh(s)": [2.02], "C18–Rh(s)": [2.12, 2.51], "H19–Rh(s)": [1.9]}, "own_bonds_Å": {"C2–C6": 1.48, "Rh1–O7": 2.18, "C6–O7": 1.32, "C6–C8": 1.45, "C8–C10": 1.44, "C10–C11": 1.51, "C10–O15": 1.31, "Rh1–C16": 2.11, "C16–C18": 1.49, "C18–H19": 1.17, "C18–C20": 1.52, "C20–C23": 1.55, "Rh1–C26": 2.22, "C23–C26": 1.52, "Rh1–C28": 2.15, "C26–C28": 1.42, "C28–C30": 1.52, "C16–C33": 1.52, "C30–C33": 1.54}, "bader_charge_e": -0.45, "bader_charges_e": {"Rh1": 0.37, "C2": -0.12, "C6": 0.64, "O7": -1.05, "C8": -0.12, "C10": 0.66, "C11": 0.02, "O15": -1.03, "C16": -0.06, "C18": -0.14, "C20": 0.05, "C23": 0.04, "C26": -0.1, "C28": -0.07, "C30": 0.05, "C33": 0.04}, "work_function_eV": {"the_layer_alone": 4.69, "with_it": 4.05}, "wavenumbers_cm-1": "777i 56 72 75 87 93 96 112 145 149 166 176 194 213 229 229 247 259 270 290 300 316 342 352 364 406 421 428 472 488 512 546 551 610 626 654 668 760 774 802 823 829 842 856 861 876 896 915 933 957 967 979 986 995 1028 1040 1073 1096 1108 1125 1140 1144 1165 1188 1194 1196 1205 1237 1265 1291 1300 1301 1318 1321 1331 1337 1340 1380 1400 1410 1417 1418 1425 1431 1432 1450 1745 2219 2836 2863 2875 2883 2897 2921 2926 2928 2962 2973 2973 2981 2989 3032 3046 3056 3068", "to_the_nearest_spectators_Å": ["H9–O(l) 2.16", "H27–O(l) 2.94"], "structure_Å": "Rh1 0.00 0.00 1.00; C2 2.51 -2.24 1.59; H3 3.07 -2.87 2.30; H4 1.43 -2.34 1.69; H5 2.75 -3.24 0.62; C6 2.98 -0.84 1.61; O7 2.14 0.16 1.38; C8 4.34 -0.54 2.03; H9 4.89 -1.39 2.46; C10 4.97 0.75 2.10; C11 6.37 0.83 2.67; H12 6.31 1.28 3.68; H13 6.99 1.48 2.04; H14 6.85 -0.16 2.75; O15 4.35 1.89 1.95; C16 -0.31 1.89 1.88; H17 0.23 2.59 1.21; C18 -1.78 2.06 1.72; H19 -2.00 3.20 1.66; C20 -2.66 1.48 2.82; H21 -2.31 1.86 3.80; H22 -3.69 1.85 2.70; C23 -2.71 -0.07 2.83; H24 -3.02 -0.41 3.84; H25 -3.51 -0.39 2.14; C26 -1.45 -0.83 2.46; H27 -1.66 -1.90 2.22; C28 -0.18 -0.61 3.06; H29 0.46 -1.49 3.18; C30 0.08 0.54 4.01; H31 -0.78 0.64 4.70; H32 0.95 0.30 4.64; C33 0.34 1.85 3.25; H34 1.42 1.97 3.10; H35 0.01 2.73 3.85; Rh(s) 0.03 1.38 -1.45; Rh(s) 0.56 -1.29 -1.46; Rh(s) 2.44 0.50 -0.74; Rh(s) -2.20 0.97 -0.05; Rh(s) -1.66 -1.71 -0.07; Rh(s) 2.98 -2.19 -0.64; Rh(s) 4.94 -0.39 -0.03; Rh(s) 4.36 2.24 -0.04; Rh(s) -2.72 3.55 -0.07; O(l) 5.47 -3.43 2.09; O(l) -0.88 -4.71 1.93"}}, "notes": ["In RPBE the reactant lies above the free molecule at this structure, so barriers and rates from that state mean little there."], "run_times": ["a search for a fragment's layers with the learned potential PET-MAD (260 atoms): 11,988 s on 16 vCPUs (AMD EPYC).", "anneals by molecular dynamics, and relaxations with a learned potential, and not DFT (148 atoms): 128 s on one shared H100.", "relaxations with a learned potential, and not DFT (148 atoms): 3 s on one shared H100.", "rev-vdW-DF2 relaxation of a slab in our DFT code, 4 runs (148 atoms): 413 to 619 s each on 16 vCPUs (AMD EPYC).", "rev-vdW-DF2 single point on a slab in our DFT code, with a search for lower electronic states, 3 runs (148 to 183 atoms): 116 to 897 s each on 16 vCPUs (AMD EPYC, Intel Xeon).", "a search for a fragment's poses with the learned potential PET-MAD (155 atoms): 2,779 s on 16 vCPUs (AMD EPYC).", "a search for a step's saddles with the learned potential PET-MAD, 4 runs (155 to 183 atoms): 1,151 to 3,180 s each on 16 vCPUs (AMD EPYC, Intel Xeon).", "a search for a fragment's poses among spectators with the learned potential PET-MAD (183 atoms): 2,738 s on 16 vCPUs (AMD EPYC).", "rev-vdW-DF2 search for a saddle and its ends in our DFT code, with the learned potential PET-MAD choosing the steps, 2 runs (183 atoms): 2,846 to 4,499 s each on 16 vCPUs (AMD EPYC, Intel Xeon).", "r²SCAN+rVV10 single point on a slab in our DFT code, with a search for lower electronic states, 2 runs (148 to 183 atoms): 291 to 603 s each on 16 vCPUs (AMD EPYC, Intel Xeon).", "optB88-vdW single point on a slab in our DFT code, with a search for lower electronic states, 2 runs (148 to 183 atoms): 97 to 207 s each on 16 vCPUs (AMD EPYC, Intel Xeon).", "RPBE single point on a slab in our DFT code, with a search for lower electronic states, 2 runs (148 to 183 atoms): 86 to 145 s each on 16 vCPUs (AMD EPYC, Intel Xeon).", "rev-vdW-DF2 force constants of an adsorbate by finite differences in our DFT code, 6 runs (183 atoms): 2,920 to 4,260 s each on 16 vCPUs (Intel Xeon)."]}